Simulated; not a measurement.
{"formula": "C5H6BiCl4N", "space_group": "Cc", "property": "lattice thermal conductivity", "of": {"temperature_K": 300}, "method": {"name": "the phonons' Boltzmann equation by relaxation times, with three-phonon and isotope scattering, and wave-like tunnelling between branches, on forces from r²SCAN+rVV10", "program": "The DFT code and phono3py 4.13, with our own scripts for the force constants", "known_error": "In our tests near 300 K, some in PBEsol, crystals that were too anharmonic for this method or had imaginary modes came out at 0.3 to 4 times the measured value."}, "notes": ["Hydrogen's zero-point motion is large, and its effect on the force constants is left out. An element's sites are numbered in the order in which the structure lists them.", "Wavevectors q are in the reciprocal axes of the conventional cell.", "The vibrations are calculated without spin–orbit coupling, which can shift them with such heavy atoms.", "The remaining notes are on the crystal's structure and ground state.", "Without spin–orbit coupling, the gap in r²SCAN+rVV10 of a compound of Pb, Bi or Po can be far wider than the real one, as it is in PbTe and Bi₂Te₃.", "With spin–orbit coupling a gap in r²SCAN+rVV10 is usually too narrow, so it needn't be nearer the real one than the gap without."], "caution": "Some of these results are doubtful; see the notes after them.", "values": {"conductivity_W_per_m_K": null}, "structure": {"cell": {"a": 12.552, "b": 13.019, "c": 7.13, "beta": 118.15}, "sites": [["N", "4a", 0.0233, 0.1662, 0.0009], ["H", "4a", 0.0621, 0.2361, 0.0076], ["H", "4a", 0.0899, 0.0829, 0.5381], ["H", "4a", 0.1804, 0.0916, 0.0551], ["H", "4a", 0.2607, 0.4292, 0.4264], ["H", "4a", 0.3659, 0.2615, 0.4535], ["H", "4a", 0.3746, 0.4076, 0.9662], ["Bi", "4a", 0.4702, 0.0855, 0.9917], ["C", "4a", 0.037, 0.014, 0.5175], ["C", "4a", 0.0888, 0.0807, 0.028], ["C", "4a", 0.353, 0.4283, 0.454], ["C", "4a", 0.4086, 0.3353, 0.4674], ["C", "4a", 0.4174, 0.4814, 0.9776], ["Cl", "4a", 0.1033, 0.4098, 0.9301], ["Cl", "4a", 0.1093, 0.2832, 0.4515], ["Cl", "4a", 0.3275, 0.0729, 0.56], ["Cl", "4a", 0.3263, 0.2183, 0.009]], "relaxed_in": "r²SCAN+rVV10", "starting_structure": "a measured one from the Crystallography Open Database"}, "ground_state": {"method": "r²SCAN+rVV10", "program": "dft", "energy_above_hull_meV_per_atom": 131, "magnetic_order": "none"}, "notes_on_the_results": {"notes": ["The conductivity isn't settled, since the fitted force constants give imaginary phonons, among them one of 22i cm⁻¹ at the zone-boundary point q = (1, 0, 0) (in the Brillouin zone of Cc), with 36% of its kinetic energy on Cl (18% on Cl2 and 15% on Cl4), 33% on C and 19% on Bi, so the crystal may be unstable at 0 K in this method, though the error from the fit or the k-points can be as large in a soft mode.", "With the imaginary modes simply left out, phono3py gives 2.2 W/(m K) at 300 K, as a mean over directions, with principal values from 0.24 to 3.2. That is by relaxation times and tunnelling, and without four-phonon scattering. It may be far off, and counts as no value. In our test in DFT, five real crystals with modes of up to 110i cm⁻¹ came out at 0.3 to 1.9 times their measured conductivities.", "Its harmonic spectrum, by frozen waves, leaves it unsettled whether any mode is imaginary. The lowest came out at 11i cm⁻¹ at the zone-boundary point q = (1, 0, 0)."]}, "run_times": {"this_property": ["Drawing of randomly displaced supercells: 8 s on 4 vCPUs (AMD EPYC).", "r²SCAN+rVV10 single point, 146 runs: from 6 s (102 atoms, 2 k-points) to 44 s (170 atoms, 4 k-points) on 16 vCPUs, summing to 45 min.", "r²SCAN DFPT permittivity and Born charges with their ground state (34 atoms, 18 k-points, further k-points of its own for the field's response): 26 s on 16 vCPUs (AMD EPYC).", "phono3py, harmonic phonons, after a fit of force constants to given forces (34 atoms, 126 q-points): 36 min on 32 vCPUs (Intel Xeon).", "phono3py, phonon Boltzmann transport by relaxation times with three-phonon scattering, after a fit of force constants to given forces (34 atoms, 126 q-points): 32 min on 32 vCPUs (Intel Xeon).", "Together these used 48 vCPU-hours."]}}